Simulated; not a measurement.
{"material": "amorphous Ge₉₃Zn₇ oxide", "family": "optical oxide films and glasses", "design": {"base": "Ge", "second": "Zn", "second_percent": 7, "third": null, "third_percent": 0, "fourth": null, "fourth_percent": 0}, "nominal_atomic_percent": {"Ge": 31.74, "O": 65.87, "Zn": 2.39}, "method": "One cell of this glass, which learned potentials quenched from the melt and DFT then relaxed. One cell's values scatter about the glass's. Springs kept the hot anions from pairing. So fast a quench leaves more disorder than a real glass has, and the composition may really crystallise or unmix. VASP then calculated the cells in r²SCAN+rVV10 at one k-point, without spin. A cell counts as relaxed if no force is over 0.15 eV/Å. A learned potential proposes how the ions follow a strain or a field, and directions in which it slides are pinned. That can leave one cell's modulus a fifth too high. The moduli are Voigt's averages, an upper bound. Neighbours are counted within 1.32 times the cation's usual distance to its three nearest anions, and their means are over the cations. The mean bond length averages each kind of bond's median. The formation energy is from the elements' crystals and molecules, whose runs had their own cutoff and k-meshes, with no correction. The electrons' responses are plain r²SCAN's. The spectrum is of independent electrons on a finer mesh, with the empty bands raised by HSE06's shift. Tauc's line is fitted where α is 30,000 to 200,000 per cm, and no gap is given where it ends well below the cells' lowest transitions. The index is at 633 nm, from ε∞ in a finite field, with that spectrum's dispersion.", "check_against_measurements": {"summary": "Against measurements on dense films and bulk glasses of oxides and oxynitrides, this method's mean error, and its root-mean-square error in a change, were: density 1% low and 5% (45 cases); Young's modulus 18% low and 21% (29 cases); index 1% high and 3% (34 cases); dielectric constant κ 3% low and 37% (76 cases); Tauc gap 13% low and 23% (31 cases, and 1 with no value). Over amorphous materials of all sorts, they were 1% high and 2% for 50 bond lengths, and 1% high and 13% for 53 coordination numbers. No formation energy or thermal conductivity was compared.", "properties": {"density": {"bar": "met", "least_change_taken_as_resolved": "12%"}, "Young's modulus": {"bar": "missed, with an error in a change of 21% (23% among films), against a bar of 11% and 64% for predicting no change", "least_change_taken_as_resolved": "26%"}, "refractive index": {"bar": "missed, with an error in a change of 4.1% among films, against a bar of 3.5% and 19% for predicting no change", "least_change_taken_as_resolved": "7%"}, "dielectric constant κ": {"bar": "missed, with an error in a change of 37% (45% among films), against a bar of 15% and 90% for predicting no change", "least_change_taken_as_resolved": "57%"}, "Tauc gap": {"bar": "missed, with an error in a change of 23%, against a bar of 9% and 39% for predicting no change", "least_change_taken_as_resolved": "26%"}, "mean bond length": {"bar": "missed, with an error in a change of 2.7% among films, against a bar of 2% and 22% for predicting no change", "least_change_taken_as_resolved": "4%"}, "mean coordination number": {"bar": "missed, with an error in a change of 13% (15% among films), against a bar of 10% and 69% for predicting no change", "least_change_taken_as_resolved": "17%"}}}, "atoms_in_the_cell": {"Ge": 32, "O": 66, "Zn": 2}, "density_g_per_cm3": 3.605, "youngs_modulus_gpa": 42.769, "mean_coordination": 4.088, "mean_bond_length_angstrom": 1.772, "formation_energy_ev_per_atom": -1.7, "static_dielectric_constant": 5.962, "refractive_index": 1.624, "tauc_gap_ev": 4.923, "bulk_modulus_gpa": 21.767, "shear_modulus_gpa": 18.238, "electronic_dielectric_constant": 2.583, "hse06_gap_between_levels_at_gamma_ev": 4.318, "failures": [], "structure_from_the_learned_potential": {"cubic_cell_side_angstrom": 11.826, "positions_angstrom": {"Ge": [[6.226, 0.502, 4.286], [8.96, 4.036, 9.261], [1.495, 4.056, 6.271], [0.716, 6.881, 1.6], [10.775, 3.638, 4.542], [11.102, 2.646, 7.527], [9.072, 11.422, 4.696], [9.58, 11.451, 0.097], [1.245, 8.174, 10.719], [11.036, 1.01, 2.858], [5.551, 9.724, 2.43], [1.333, 1.655, 0.791], [4.274, 0.626, 9.08], [6.084, 3.452, 3.817], [7.753, 8.914, 0.126], [5.038, 10.689, 6.817], [5.291, 8.124, 5.294], [7.195, 10.169, 9.153], [1.779, 5.827, 8.788], [5.508, 5.498, 1.703], [8.47, 5.619, 0.185], [6.803, 3.183, 0.769], [11.171, 11.655, 9.033], [7.319, 1.136, 10.364], [9.911, 6.234, 2.943], [1.891, 11.279, 10.361], [7.035, 3.69, 6.777], [1.298, 4.121, 11.741], [3.48, 8.07, 1.036], [8.478, 8.404, 4.803], [9.543, 9.645, 7.313], [4.252, 5.34, 6.881]], "O": [[10.976, 10.139, 8.181], [1.158, 5.214, 1.244], [6.113, 2.01, 11.459], [7.911, 7.256, 11.557], [7.003, 8.163, 5.714], [2.165, 7.717, 2.128], [4.749, 6.894, 1.106], [8.535, 9.946, 3.965], [0.911, 1.245, 2.433], [2.908, 7.952, 11.214], [7.043, 9.28, 1.674], [7.052, 4.185, 5.067], [6.724, 9.665, 10.743], [0.159, 2.756, 0.007], [5.024, 4.741, 3.214], [1.738, 4.757, 10.201], [1.025, 0.311, 9.096], [3.531, 11.057, 9.902], [5.848, 9.866, 8.11], [9.876, 5.763, 1.267], [10.659, 3.666, 8.858], [8.266, 11.62, 9.246], [5.304, 1.984, 4.415], [8.985, 11.152, 6.461], [5.29, 4.181, 0.486], [8.275, 4.519, 7.708], [2.597, 2.954, 0.519], [8.118, 0.567, 0.014], [8.393, 9.055, 8.456], [5.569, 4.398, 7.472], [10.719, 0.082, 4.322], [10.196, 2.909, 6.033], [7.091, 1.976, 6.834], [3.191, 4.218, 6.015], [5.974, 0.377, 9.468], [8.236, 3.789, 0.057], [1.039, 7.341, 9.209], [5.554, 11.383, 2.964], [6.21, 11.262, 5.663], [8.193, 2.417, 9.475], [11.5, 7.005, 2.974], [10.739, 0.081, 10.699], [9.768, 8.486, 6.023], [6.916, 2.721, 2.434], [3.64, 2.13, 9.582], [10.452, 1.056, 7.96], [0.652, 4.057, 4.738], [1.917, 0.193, 0.117], [7.964, 0.82, 4.144], [7.237, 5.531, 1.643], [4.075, 0.203, 7.374], [0.908, 5.322, 7.357], [4.184, 9.628, 1.328], [8.665, 7.318, 3.477], [4.25, 9.334, 6.039], [10.32, 0.066, 1.606], [9.094, 5.419, 10.291], [4.644, 6.57, 5.708], [0.134, 7.58, 0.103], [10.46, 2.628, 3.151], [5.206, 8.422, 3.574], [9.322, 9.729, 0.077], [0.902, 9.85, 10.501], [0.974, 2.603, 7.138], [9.845, 5.051, 4.217], [3.455, 5.978, 8.316]], "Zn": [[4.264, 2.861, 11.175], [8.422, 0.976, 7.627]]}}, "structure_relaxed_by_dft": {"cubic_cell_side_angstrom": 11.737, "positions_angstrom": {"Ge": [[6.186, 0.549, 4.266], [8.967, 3.994, 9.204], [1.527, 3.967, 6.182], [0.689, 6.873, 1.616], [10.692, 3.596, 4.509], [11.074, 2.577, 7.476], [9.016, 11.33, 4.689], [9.526, 11.354, 0.11], [1.173, 8.11, 10.616], [10.972, 0.986, 2.871], [5.506, 9.701, 2.39], [1.33, 1.647, 0.824], [4.228, 0.669, 8.982], [6.01, 3.481, 3.809], [7.69, 8.835, 0.117], [4.955, 10.619, 6.745], [5.209, 8.076, 5.229], [7.116, 10.059, 9.076], [1.73, 5.77, 8.697], [5.474, 5.503, 1.676], [8.452, 5.555, 0.189], [6.746, 3.15, 0.774], [11.101, 11.524, 8.972], [7.275, 1.119, 10.283], [9.825, 6.188, 2.951], [1.898, 11.206, 10.286], [7.028, 3.688, 6.74], [1.253, 4.109, 11.671], [3.448, 8.05, 0.996], [8.389, 8.334, 4.759], [9.469, 9.498, 7.28], [4.245, 5.296, 6.844]], "O": [[10.91, 9.991, 8.144], [1.163, 5.212, 1.258], [6.052, 1.979, 11.37], [7.829, 7.17, 11.475], [6.912, 8.142, 5.68], [2.153, 7.71, 2.12], [4.751, 6.898, 1.022], [8.49, 9.871, 3.912], [0.94, 1.236, 2.479], [2.845, 7.882, 11.097], [7.016, 9.248, 1.669], [6.991, 4.232, 5.039], [6.625, 9.586, 10.674], [0.121, 2.732, 0.048], [4.947, 4.757, 3.182], [1.738, 4.72, 10.129], [1.037, 0.318, 9.008], [3.544, 10.991, 9.834], [5.764, 9.774, 8.03], [9.849, 5.69, 1.281], [10.667, 3.583, 8.833], [8.212, 11.496, 9.197], [5.229, 2.014, 4.423], [8.89, 11.013, 6.445], [5.248, 4.175, 0.467], [8.294, 4.505, 7.651], [2.573, 2.955, 0.536], [8.066, 0.57, 0.042], [8.309, 8.913, 8.423], [5.576, 4.397, 7.478], [10.675, 0.08, 4.356], [10.129, 2.87, 6.008], [7.054, 1.969, 6.732], [3.231, 4.136, 5.964], [5.94, 0.427, 9.311], [8.187, 3.734, 0.047], [0.946, 7.269, 9.108], [5.512, 11.362, 2.922], [6.158, 11.173, 5.609], [8.147, 2.393, 9.374], [11.394, 7.005, 3.004], [10.675, 0.113, 10.63], [9.696, 8.359, 5.968], [6.832, 2.69, 2.445], [3.565, 2.161, 9.5], [10.383, 0.995, 7.877], [0.676, 3.983, 4.65], [1.894, 0.177, 0.146], [7.933, 0.843, 4.134], [7.209, 5.461, 1.65], [3.991, 0.231, 7.282], [0.887, 5.223, 7.262], [4.144, 9.621, 1.273], [8.527, 7.239, 3.433], [4.144, 9.282, 5.953], [10.276, 0.007, 1.631], [9.15, 5.369, 10.242], [4.585, 6.511, 5.638], [0.071, 7.554, 0.119], [10.345, 2.6, 3.113], [5.15, 8.367, 3.502], [9.269, 9.629, 0.036], [0.87, 9.798, 10.409], [1.028, 2.498, 7.041], [9.766, 5.026, 4.243], [3.414, 5.955, 8.252]], "Zn": [[4.222, 2.874, 11.091], [8.354, 0.957, 7.566]]}}, "run_times": ["melt and quench on the learned potential PET-MAD-S 1.6 (with VASP's single points, to correct its pressure), 6 runs (99 to 100 atoms): 5,684 to 7,539 s each on 4 vCPUs (AMD EPYC).", "r²SCAN+rVV10 relaxation in VASP, 6 runs (99 to 100 atoms): 1,471 to 3,508 s each on 16 vCPUs (AMD EPYC, Intel Xeon).", "r²SCAN response to a field in VASP, 4 runs (99 to 100 atoms): 1,955 to 4,357 s each on 16 vCPUs (AMD EPYC, Intel Xeon).", "r²SCAN response to a field in VASP (again, by damped steps, as the Born charges had missed their sum rule) (100 atoms): 9,575 s on 16 vCPUs (AMD EPYC).", "r²SCAN+rVV10 force constants in VASP, 4 runs (99 to 100 atoms): 1,395 to 2,209 s each on 16 vCPUs (AMD EPYC).", "r²SCAN+rVV10 elastic constants in VASP, 6 runs (99 to 100 atoms): 2,573 to 4,827 s each on 16 vCPUs (AMD EPYC, Intel Xeon).", "HSE06 levels in VASP, 4 runs (99 to 100 atoms): 332 to 660 s each on 16 vCPUs (AMD EPYC, Intel Xeon).", "r²SCAN optical spectrum in VASP, 4 runs (99 to 100 atoms): 1,130 to 1,898 s each on 16 vCPUs (AMD EPYC, Intel Xeon)."]}